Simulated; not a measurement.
{"title": "O in place of N, by its depth in GaN(000-1)-2×2 with Ga adatoms", "sort": "surface segregation", "process": "epitaxy on GaN from the vapour, or its doping, pretreatment or contamination", "equation": "O (deep) + N (shallow) → O (shallow) + N (deep)", "surface": "GaN(000-1)-2×2 with Ga adatoms: the face that ends in N, with one adatom over a hollow and one rest atom in each 2×2 unit. It is clean.", "series": [{"series": "surface segregation, as the face changes (dopant: O; its sublattice: anion sites; crystal: GaN; cover: none)", "what_changes": "the face", "here": "(000-1)-2×2 with metal adatoms"}, {"series": "surface segregation, as the dopant changes (its sublattice: anion sites; crystal: GaN; face: (000-1)-2×2 with metal adatoms; cover: none)", "what_changes": "the dopant", "here": "O"}], "method": {"slab": "The slab has 10 atomic layers, and was built at the bulk's r²SCAN+rVV10 lattice constants. Its lowest two layers are held, as is the underside's ending of H on three dangling bonds in four and NH₃ on the fourth. The top's reconstruction and cover were chosen, and weren't tested against others. The dopant was relaxed from the lattice's sites, and from those with four neighbours in the lattice also with one bond stretched. No other form, such as an interstitial, was searched for. For this record DFT relaxed all but the 45 held atoms of the slab's 144 (Ga₆₃N₆₂H₁₈O), in a periodic cell of 11.01 by 11.01 Å at 120° (1.05 nm²) that is 27.5 Å high.", "dft": "Plane-wave PAW DFT in our DFT code, with a cutoff of 540 eV (around which the plane waves fade out), a 2×2 mesh of k-points shifted from Γ by 0.5 and 0.5 of a step, Gaussian smearing of 0.02 eV and a dipole correction. Structures were converged on r²SCAN+rVV10's own forces, to 0.03 eV/Å unless a doubt says otherwise, by our optimiser, in which a learned potential only chooses the next point. Each energy is then a single point with a search for lower electronic states, magnetic ones included. The values in HSE06-D3(BJ), rev-vdW-DF2 and RPBE are such single points on r²SCAN+rVV10's structures, and not those methods' own minima or saddles. RPBE has no dispersion term, so can put a state that dispersion binds, as it does a large adsorbed molecule, far too high.", "search": "Each slab was relaxed by DFT from the built lattice, with no search for rebuilt forms, so a lower form may exist.", "warnings": "The optimiser's points go through the program's interface for dynamics, which can warn of a trajectory's energy whenever the search jumps to an unrelated structure. A real change of electronic state at a given structure shows against its single point, and is then listed as a doubt."}, "known_errors": ["This sort of step missed our check against measurements. Against 6 measured segregation enthalpies on Si(001) and Ge(001), r²SCAN+rVV10 was off by 0.29 eV on average (53% of their mean size), and too low in 4. On the same structures the error was 0.30 eV (53%) in HSE06-D3(BJ), 0.26 eV (47%) in rev-vdW-DF2, 0.28 eV (51%) in RPBE. Of 9 differences over 0.3 eV between those cases, r²SCAN+rVV10 had the right sign in 8, and was off by 0.39 eV (72%) on average. The references are all one laboratory's, from growth that may not have reached equilibrium, and no compound was checked.", "On our structures, mostly of non-metals, VASP's single points repeated 133 of r²SCAN+rVV10's barriers to 0.008 eV on average (1% of their mean size), and 159 reaction energies to 0.012 eV (1%). A finer k-mesh moved such values by under 0.01 eV on average (under 1%), and by 0.17 eV at most.", "Segregation energies can depend more on the k-mesh than that average, where the dopant gives a carrier. A dopant can also give its carrier to the surface's own states, and its energy then needn't have levelled off by the deep reference's layer.", "Energies are electronic ones, extrapolated to no smearing, with no zero-point, thermal or entropy terms and no spin–orbit coupling. They hold for this slab and coverage, and the slab's size wasn't varied for this case."], "doubts": ["This thin slab has an unscreened field from the crystal's polarisation, which a thick film lacks. It shifts a charged dopant's energy with depth, so these values aren't a thick film's.", "Some of these results are doubtful; see the notes after them."], "values": [{"quantity": "segregation energy to the top atomic layer (a site that bears an adatom)", "definition": "The neutral slab's energy with the O atom there, less that with it in the fifth atomic layer, so it's negative where the shallower site is favoured. There is one O atom to 105 Å² of the face, so neither state is the dilute bulk's. Where a layer has several such sites, the lowest counts.", "eV": {"r²SCAN+rVV10": -0.66, "HSE06-D3(BJ)": -0.67, "rev-vdW-DF2": -0.73, "RPBE": -0.71}, "agreement": "The slab's 3 methods with dispersion agree on the sign, and span 0.07 eV, or 11% of r²SCAN+rVV10's value. RPBE, without dispersion, has the same sign as r²SCAN+rVV10."}, {"quantity": "segregation energy to the top atomic layer (a threefold site)", "definition": "As for the value before, at this site.", "eV": {"r²SCAN+rVV10": -1.08, "HSE06-D3(BJ)": -1.11, "rev-vdW-DF2": -1.09, "RPBE": -1.11}, "agreement": "The slab's 3 methods with dispersion agree on the sign, and span 0.03 eV, or 3% of r²SCAN+rVV10's value. RPBE, without dispersion, has the same sign as r²SCAN+rVV10."}, {"quantity": "segregation energy to the third atomic layer", "definition": "As for the value before, at this site.", "eV": {"r²SCAN+rVV10": -0.33, "HSE06-D3(BJ)": -0.3, "rev-vdW-DF2": -0.46, "RPBE": -0.62}, "agreement": "The slab's 3 methods with dispersion agree on the sign, and span 0.16 eV, or 48% of r²SCAN+rVV10's value. RPBE, without dispersion, has the same sign as r²SCAN+rVV10."}], "states": {"about": "All of these are r²SCAN+rVV10's, unless a key names another method. An atom's number is its place in the cell, and a bonded neighbour is any atom within about 1.3 times the sum of the covalent radii, which at a saddle can be a mere contact. Atoms' moments are Hirshfeld's. A slab's gap and edges are those of the whole thin slab at its k-points, surface states and underside included, so they aren't the material's own. Those points omit Γ, so they can overstate even the slab's gap, and serve only to compare states. The dipole is the whole cell's, and is positive where its positive end is on top.", "each": [{"state": "O in the top atomic layer (a site that bears an adatom)", "formula": "Ga₆₃N₆₂H₁₈O", "forms_relaxed_by_dft": 2, "bonded_neighbours_Å": {"O5": "Ga15 1.91, Ga18 1.93, Ga19 1.93"}, "bader_charges_e": {"O5": -1.33}, "moments_muB": {"cell": 1.0, "Ga143": 0.55, "N8": 0.15, "N10": 0.15}, "gap_eV": {"r²SCAN+rVV10": 1.08, "HSE06-D3(BJ)": 1.67}, "band_edges_from_the_vacuum_eV": {"r²SCAN+rVV10": {"highest_filled": -5.09, "lowest_empty": -4.01}, "HSE06-D3(BJ)": {"highest_filled": -5.3, "lowest_empty": -3.63}}, "dipole_e_Å": -0.26, "positions_Å": "O5 1.82 3.15 19.17; Ga15 0.88 1.52 18.83; Ga18 3.69 3.17 18.68; Ga19 0.91 4.78 18.68"}, {"state": "O in the top atomic layer (a threefold site)", "formula": "Ga₆₃N₆₂H₁₈O", "forms_relaxed_by_dft": 1, "bonded_neighbours_Å": {"O4": "Ga16 1.87, Ga13 1.87, Ga18 1.91"}, "bader_charges_e": {"O4": -1.33}, "moments_muB": {"cell": 1.0, "Ga143": 0.57, "N10": 0.11}, "gap_eV": {"r²SCAN+rVV10": 0.58, "HSE06-D3(BJ)": 1.12}, "band_edges_from_the_vacuum_eV": {"r²SCAN+rVV10": {"highest_filled": -4.66, "lowest_empty": -4.08}, "HSE06-D3(BJ)": {"highest_filled": -4.78, "lowest_empty": -3.66}}, "dipole_e_Å": -0.32, "positions_Å": "O4 4.58 1.60 19.06; Ga13 3.69 0.05 18.50; Ga16 6.37 1.59 18.50; Ga18 3.66 3.19 18.54"}, {"state": "O in the third atomic layer", "formula": "Ga₆₃N₆₂H₁₈O", "forms_relaxed_by_dft": 4, "bonded_neighbours_Å": {"O27": "Ga37 1.94, Ga39 1.94, Ga41 1.95"}, "bader_charges_e": {"O27": -1.34}, "moments_muB": {"cell": 1.0, "Ga143": 0.56, "N8": 0.11, "N10": 0.11}, "gap_eV": {"r²SCAN+rVV10": 0.59, "HSE06-D3(BJ)": 1.11}, "band_edges_from_the_vacuum_eV": {"r²SCAN+rVV10": {"highest_filled": -4.64, "lowest_empty": -4.05}, "HSE06-D3(BJ)": {"highest_filled": -4.75, "lowest_empty": -3.64}}, "dipole_e_Å": -0.34, "positions_Å": "O27 0.91 1.58 16.57; Ga37 1.84 -0.02 15.99; Ga39 -0.94 1.59 15.99; Ga41 1.85 3.20 16.01"}, {"state": "O in the fifth atomic layer", "formula": "Ga₆₃N₆₂H₁₈O", "forms_relaxed_by_dft": 4, "bonded_neighbours_Å": {"O53": "Ga63 2.00, Ga66 2.01, Ga67 2.01, Ga41 2.12"}, "bader_charges_e": {"O53": -1.35}, "moments_muB": {"cell": 1.0, "Ga143": 0.57}, "gap_eV": {"r²SCAN+rVV10": 0.64, "HSE06-D3(BJ)": 1.18}, "band_edges_from_the_vacuum_eV": {"r²SCAN+rVV10": {"highest_filled": -4.75, "lowest_empty": -4.11}, "HSE06-D3(BJ)": {"highest_filled": -4.87, "lowest_empty": -3.69}}, "dipole_e_Å": -0.66, "positions_Å": "Ga41 1.82 3.15 16.20; O53 1.83 3.17 14.08; Ga63 0.88 1.53 13.42; Ga66 3.74 3.19 13.44; Ga67 0.89 4.83 13.44"}]}, "notes_on_the_results": {"doubts": ["As DFT relaxed the state “O in the top atomic layer (a site that bears an adatom)”, O5–Ga143 parted.", "As DFT relaxed the state “O in the third atomic layer”, Ga15–O27 parted.", "The slab is bonded otherwise in the state “O in the top atomic layer (a site that bears an adatom)” than in “O in the fifth atomic layer” (O5–Ga143 parted), so the energy between them includes that rebuilding.", "The slab is bonded otherwise in the state “O in the third atomic layer” than in “O in the fifth atomic layer” (Ga15–O27 parted), so the energy between them includes that rebuilding.", "In the deep reference an unpaired carrier is trapped on Ga143, 6.7 Å from the dopant. So that is no neutral dopant in the bulk, and each value depends on the reference's depth, through the two charges' attraction."]}, "run_times": ["r²SCAN+rVV10 relaxation in our DFT code, with the learned potential PET-MAD choosing the steps, 11 runs (144 atoms): 1,086 to 4,640 s each on 16 vCPUs (AMD EPYC, Intel Xeon).", "r²SCAN+rVV10 single point in our DFT code, with a search for lower electronic states, 11 runs (144 atoms): 395 to 1,108 s each on 16 vCPUs (AMD EPYC, Intel Xeon).", "rev-vdW-DF2 single point in our DFT code, with a search for lower electronic states, 4 runs (144 atoms): 356 to 835 s each on 16 vCPUs (AMD EPYC, Intel Xeon).", "RPBE single point in our DFT code, with a search for lower electronic states, 4 runs (144 atoms): 313 to 449 s each on 16 vCPUs (AMD EPYC, Intel Xeon).", "HSE06-D3(BJ) single point in our DFT code, with a search for lower electronic states, 4 runs (144 atoms): 510 to 1,022 s each on 32 vCPUs (AMD EPYC 9755, Intel Xeon)."]}